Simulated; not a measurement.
{"step": "C2H6* → C2H5* + H*", "face": "Cu(111)", "about": "Part of a network of reactions for the thermal atomic layer deposition of Cu on itself. The slab was cut from the crystal at rev-vdW-DF2's lattice (a = 3.608 Å), and is 6.2 Å thick, with its lowest 50% of atoms held. In rev-vdW-DF2's tests of this slab with Cl, CO and an adatom, a finer k-mesh than the energies' moved an energy of adsorption by up to 0.02 eV (1.4%), a wider cell (where the site was the same) by 0.03 eV (2.2%), and more held layers by 0.04 eV (3.0%), where the percentages are of those energies' mean size.", "method": "Plane-wave PAW DFT in our DFT code. rev-vdW-DF2 made the structures and vibrations, from starts that learned potentials proposed, and r²SCAN+rVV10, optB88-vdW and RPBE are single points on those structures. optB88-vdW is close kin to rev-vdW-DF2, so their agreement shows little, and RPBE has no dispersion, so it binds large fragments too weakly. A star marks what is adsorbed. Each fragment is alone in its cell on a clean face, where a film that grows is crowded and rough. Energies are electronic, with no zero-point energy unless they say so. The slab is Cu64, with its lowest 32 atoms held, in a cell of 0.90 nm² by 22.5 Å, with a dipole correction. Its k-mesh is 2×2 shifted for structures and 4×4 shifted for energies, which are extrapolated from a Gaussian smearing of 0.2 eV. Each energy had a search for lower electronic states. rev-vdW-DF2's also tested for a magnet, and the other methods have spin only where it found one. Wavenumbers are with the slab held still, so by the reduced mass the stretch of a bond to one of its atoms is too low, by up to about half where that atom is much the lighter. Reactants and products are each at their lowest found, and apart, from runs that aren't among those timed here. Free molecules and solids were relaxed in rev-vdW-DF2 too, in cells and meshes of their own, and each method has one cutoff for them and the slab. Atoms count as bonded within 1.22 times the sum of their covalent radii plus 0.1 Å, and hollows of different stacking aren't told apart.", "search": "The learned potential PET-MAD began 18 scans and 40 guesses with the bonds half made, and refined the lowest, which it also tried at 24 other places. Another learned potential climbed from 32 copies of the lowest tops. DFT tried 2 of the lowest paths, and a lower one may exist. Moves between sites and conformers are taken to be faster than the step. One calculator jumped between all these structures, which is the likely cause of any warning on its trajectory's energy.", "known_errors": ["Against 15 barriers of small molecules on Ru, Rh, Ir and NiAl, derived from measurements (three are those of functionals that match molecular beams, one of them RPBE), the mean absolute error was 0.41 eV (46% of the mean size) in rev-vdW-DF2, 0.50 (55%) in r²SCAN+rVV10, 0.35 (39%) in optB88-vdW and 0.16 (18%) in RPBE. On average rev-vdW-DF2 put the 7 from the gas 0.56 eV (77%) too low, the 5 splittings on the surface 0.29 eV (31%) too low and the 3 recombinations 0.28 eV (22%) too high. In rev-vdW-DF2, 29 differences between them of over 0.2 eV (0.87 on average) were 58% off, and 86% had the right sign. So rev-vdW-DF2 missed our pass mark (0.2 eV and 25%, with differences under 50% off and 85% right in sign). RPBE met it. Trends between faces are barely tested. No measured case had a halogen, a precursor or a large ligand, or was on Mo or a silicide.", "A random 162 steps were searched again on PET-MAD alone, about three times as hard and from another seed. In rev-vdW-DF2 its top was over 0.1 eV lower (about 14% of a typical barrier) in 24, and that much higher in 11. Only 10 of the lower ones were converged saddles that lead to the products, and those were at most 0.5 eV lower.", "As a test of the program alone, VASP made r²SCAN+rVV10 single points on the same structures for 1099 steps of smaller fragments without spin. Its barriers differed from our DFT code's by a mean 0.004 eV (0.6% of their mean size), and by at most 0.03."], "outcome": "The top is a saddle that was converged on DFT's forces, with a negative curvature along its mode. DFT relaxations from its two sides gave the structures before and after it. Those could stop at 0.05 eV/Å, so either may be a shelf and no true minimum.", "top_above_the_reactants_eV": {"rev-vdW-DF2": 1.45, "r²SCAN+rVV10": 1.37, "optB88-vdW": 1.53, "RPBE": 1.77, "range": "0.40 eV, 26% of their mean size (0.16 eV without RPBE)"}, "top_above_the_free_molecule_eV": {"rev-vdW-DF2": 1.24, "r²SCAN+rVV10": 1.09, "optB88-vdW": 1.27, "RPBE": 1.93, "range": "0.84 eV, 61% of their mean size (0.18 eV without RPBE)", "signs": "agree"}, "reaction_energy_eV": {"rev-vdW-DF2": 0.91, "r²SCAN+rVV10": 0.69, "optB88-vdW": 1.0, "RPBE": 1.3, "range": "0.61 eV, 63% of their mean size (0.31 eV without RPBE)", "signs": "agree"}, "rates": {"about": "By transition-state theory, at kT/h over the highest in free energy of the top and the two sides, with no tunnelling, diffusion or count of equivalent paths. Where two fragments meet, a constant is per site, and is to be multiplied by both coverages. The adsorbate's atoms vibrate harmonically on a rigid slab, with imaginary modes and those under 50 cm⁻¹ raised to that, which understates the entropy of what is loosely bound.", "°C": [200, 300, 400], "forward": {"rev-vdW-DF2_zero_point_change_to_the_top_eV": -0.16, "rev-vdW-DF2_prefactor_over_the_top_at_300_°C_per_s": "1.0e+11", "log10_rate_constant_per_s": {"rev-vdW-DF2": [-2.7, -0.3, 1.4], "r²SCAN+rVV10": [-1.8, 0.4, 2.0], "optB88-vdW": [-3.6, -1.0, 0.8], "RPBE": [-6.1, -3.1, -1.0], "range": [4.3, 3.5, 3.0], "range_without_RPBE": [1.8, 1.4, 1.2]}}, "backward": {"rev-vdW-DF2_zero_point_change_to_the_top_eV": -0.01, "rev-vdW-DF2_prefactor_over_the_top_at_300_°C_per_s": "8.5e+12", "log10_rate_constant_per_s": {"rev-vdW-DF2": [7.3, 8.4, 9.1], "r²SCAN+rVV10": [5.7, 7.0, 8.0], "optB88-vdW": [7.4, 8.4, 9.1], "RPBE": [8.0, 8.9, 9.5], "range": [2.3, 1.9, 1.5], "range_without_RPBE": [1.7, 1.4, 1.1]}}, "from_the_gas": {"about": "Of an ideal gas that is trapped at every collision, and then either leaves or takes this step, on 15 sites a nm².", "collisions_per_site_and_s_at_10_Pa": [15000.0, 13000.0, 12000.0], "log10_chance_per_collision": {"rev-vdW-DF2": [-14.5, -12.3, -10.7], "r²SCAN+rVV10": [-12.8, -10.9, -9.5], "optB88-vdW": [-14.7, -12.5, -10.8], "RPBE": [-21.8, -18.3, -15.9], "range": [9.0, 7.4, 6.4], "range_without_RPBE": [1.9, 1.6, 1.3]}}}, "in_rev-vdW-DF2": {"apart": {"C2H6*": "no bond to the slab", "C2H5*": "C to 2 Cu", "H*": "H to 3 Cu"}, "along_the_path": {"before": {"eV_against_the_top_on_the_structures_mesh": -1.38, "parting_C5–H7_Å": 1.1, "bonded": "no bond to the slab"}, "top": {"eV_against_the_top_on_the_structures_mesh": 0.0, "parting_C5–H7_Å": 1.8, "bonded": "C to 1 Cu; H to 3 Cu"}, "after": {"eV_against_the_top_on_the_structures_mesh": -0.48, "parting_C5–H7_Å": 2.95, "bonded": "C to 2 Cu; H to 3 Cu"}}, "at_the_top": {"bonds_to_the_slab_Å": {"C5–Cu(s)": [2.17], "H7–Cu(s)": [1.62, 1.84, 1.85]}, "own_bonds_Å": {"C1–H2": 1.1, "C1–H3": 1.1, "C1–H4": 1.1, "C1–C5": 1.51, "C5–H6": 1.1, "C5–H8": 1.1}, "bader_charge_e": -0.18, "bader_charges_e": {"C1": 0.03, "H2": -0.0, "H3": 0.0, "H4": 0.01, "C5": -0.15, "H6": 0.02, "H7": -0.12, "H8": 0.03}, "work_function_eV": {"clean": 5.02, "with_it": 4.5}, "d_band_centre_of_the_bonded_atoms_when_clean_eV": -2.44, "largest_move_of_a_slab_atom_Å": 0.2, "wavenumbers_cm-1": "745i 54 67 134 195 247 314 602 670 858 924 1002 1080 1188 1325 1353 1408 1422 1428 2905 2959 2972 2987 3037", "structure_Å": "C1 0.00 0.00 3.05; H2 0.94 -0.42 2.67; H3 -0.78 -0.77 2.93; H4 0.13 0.18 4.13; C5 -0.36 1.29 2.36; H6 -1.30 1.73 2.71; H7 -1.37 0.62 1.02; H8 0.43 2.05 2.40; Cu(s) -0.16 1.33 0.20; Cu(s) -1.48 -0.91 0.00; Cu(s) -2.75 1.30 0.01"}}, "notes": ["In RPBE the reactant lies above the free molecule at this structure, so that method's rates here mean little.", "No barrier was sought between the gas and its adsorbed state."], "run_times": ["a search for a fragment's poses with the learned potential PET-MAD (72 atoms): 146 s on 16 vCPUs (AMD EPYC).", "a search for a step's saddles with the learned potential PET-MAD (72 atoms): 1,630 s on 16 vCPUs (Intel Xeon).", "rev-vdW-DF2 search for a saddle and its ends in our DFT code, with the learned potential PET-MAD choosing the steps (72 atoms): 505 s on 16 vCPUs (AMD EPYC).", "rev-vdW-DF2 relaxation of a slab in our DFT code (64 atoms): 33 s on 16 vCPUs (AMD EPYC).", "rev-vdW-DF2 single point on a slab in our DFT code, with a search for lower electronic states, 3 runs (64 to 72 atoms): 61 to 461 s each on 16 vCPUs (AMD EPYC, Intel Xeon).", "r²SCAN+rVV10 single point on a slab in our DFT code, with a search for lower electronic states, 2 runs (64 to 72 atoms): 156 to 173 s each on 16 vCPUs (AMD EPYC).", "optB88-vdW single point on a slab in our DFT code, with a search for lower electronic states, 2 runs (64 to 72 atoms): 51 to 54 s each on 16 vCPUs (AMD EPYC).", "RPBE single point on a slab in our DFT code, with a search for lower electronic states, 2 runs (64 to 72 atoms): 42 to 55 s each on 16 vCPUs (AMD EPYC).", "searches for saddles and their ends with a learned potential, and not DFT (72 atoms): 14 s on one shared H100.", "rev-vdW-DF2 force constants of an adsorbate by finite differences in our DFT code, 2 runs (72 atoms): 266 to 506 s each on 16 vCPUs (AMD EPYC, Intel Xeon)."]}